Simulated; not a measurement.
{"formula": "Rb2Co(H2P2O7)2·2H2O", "space_group": "P-1", "property": "infrared spectrum", "method": {"name": "r²SCAN+U (U = 2.3 eV on Co), from the harmonic vibrations at Γ and the Born charges, with those charges from Berry phases, and with the electronic permittivity in HSE06", "program": "dft", "known_error": "In our tests of r²SCAN on 200 measured infrared and Raman lines of 41 crystals, half of the frequencies were within 1.6% and nine in ten within 7%, soft ones worst, but no intensity was compared with a measurement; none of those tests was on a magnet."}, "notes": ["In our tests HSE06's electronic permittivity was 5% below the measured one in MnO, and 7 to 25% below PBEsol+U's in four oxides.", "By symmetry, the optical modes are 45Ag, seen in Raman spectra alone; and 45Au, seen in infrared spectra alone.", "Only a few kinds of bond are examined in naming a mode's motion, so it may also stretch others.", "The lines are at their harmonic, transverse frequencies. Stability away from Γ wasn't calculated. Intensities are areas, averaged over directions and for a mole of the formula as it's written. A relative one has the largest as 100, and is null where symmetry forbids the line. Only the main shares of the kinetic energy are given.", "The remaining notes are on the crystal's structure and ground state.", "In our tests on oxides, the gap in r²SCAN with a U missed measured ones by 0.5 eV on average, and was about as often too wide as too narrow.", "r²SCAN+U can choose the wrong magnetic order, or give one to a crystal that really has none."], "caution": "Some of these results are doubtful; see the notes after them.", "values": {"infrared_active_lines": 45, "strongest_line_cm-1": 2620, "its_intensity_km_per_mol": 8021, "total_intensity_km_per_mol": 35260, "highest_polar_longitudinal_frequency_cm-1": 3480, "lines": [{"frequency_cm-1": 48, "symmetry": "Ag", "relative_intensity": null, "raman_active": true, "kinetic_energy": "Rb 49%, O 36%"}, {"frequency_cm-1": 57, "symmetry": "Ag", "relative_intensity": null, "raman_active": true, "kinetic_energy": "Rb 80%"}, {"frequency_cm-1": 58, "symmetry": "Au", "relative_intensity": 0, "raman_active": false, "kinetic_energy": "Rb 64%, O 25%"}, {"frequency_cm-1": 60, "symmetry": "Ag", "relative_intensity": null, "raman_active": true, "kinetic_energy": "Rb 48%, O 36%"}, {"frequency_cm-1": 65, "symmetry": "Au", "relative_intensity": 0, "raman_active": false, "kinetic_energy": "O 43%, Rb 42%"}, {"frequency_cm-1": 74, "symmetry": "Ag", "relative_intensity": null, "raman_active": true, "kinetic_energy": "Rb 74%, O 20%"}, {"frequency_cm-1": 80, "symmetry": "Au", "relative_intensity": 0, "raman_active": false, "kinetic_energy": "O 59%, Rb 23%"}, {"frequency_cm-1": 93, "symmetry": "Ag", "relative_intensity": null, "raman_active": true, "kinetic_energy": "O 73%"}, {"frequency_cm-1": 96, "symmetry": "Au", "relative_intensity": 0, "raman_active": false, "kinetic_energy": "Rb 62%, O 24%"}, {"frequency_cm-1": 101, "symmetry": "Au", "relative_intensity": 0, "raman_active": false, "kinetic_energy": "O 76%, Rb 18%", "motion": "bends H₂P₂O₇ groups"}, {"frequency_cm-1": 107, "symmetry": "Ag", "relative_intensity": null, "raman_active": true, "kinetic_energy": "O 77%, Rb 15%", "motion": "bends H₂P₂O₇ groups"}, {"frequency_cm-1": 112, "symmetry": "Ag", "relative_intensity": null, "raman_active": true, "kinetic_energy": "O 72%, P 25%", "motion": "shifts H₂P₂O₇ groups"}, {"frequency_cm-1": 127, "symmetry": "Ag", "relative_intensity": null, "raman_active": true, "kinetic_energy": "O 64%, P 23%", "motion": "turns H₂P₂O₇ groups"}, {"frequency_cm-1": 130, "symmetry": "Au", "relative_intensity": 0, "raman_active": false, "kinetic_energy": "O 57%, Co 26%"}, {"frequency_cm-1": 141, "symmetry": "Ag", "relative_intensity": null, "raman_active": true, "kinetic_energy": "O 86%"}, {"frequency_cm-1": 151, "symmetry": "Au", "relative_intensity": 0, "raman_active": false, "kinetic_energy": "O 76%, P 16%"}, {"frequency_cm-1": 152, "symmetry": "Ag", "relative_intensity": null, "raman_active": true, "kinetic_energy": "O 79%, P 16%"}, {"frequency_cm-1": 163, "symmetry": "Au", "relative_intensity": 0, "raman_active": false, "kinetic_energy": "O 69%, Co 18%"}, {"frequency_cm-1": 169, "symmetry": "Au", "relative_intensity": 0, "raman_active": false, "kinetic_energy": "O 62%, Co 29%"}, {"frequency_cm-1": 179, "symmetry": "Ag", "relative_intensity": null, "raman_active": true, "kinetic_energy": "O 87%"}, {"frequency_cm-1": 183, "symmetry": "Au", "relative_intensity": 1, "raman_active": false, "kinetic_energy": "O 65%, Co 27%"}, {"frequency_cm-1": 196, "symmetry": "Ag", "relative_intensity": null, "raman_active": true, "kinetic_energy": "O 80%, P 18%", "motion": "turns H₂P₂O₇ groups"}, {"frequency_cm-1": 212, "symmetry": "Au", "relative_intensity": 2, "raman_active": false, "kinetic_energy": "O 82%", "motion": "bends H₂P₂O₇ groups"}, {"frequency_cm-1": 232, "symmetry": "Au", "relative_intensity": 0, "raman_active": false, "kinetic_energy": "O 61%, Co 25%"}, {"frequency_cm-1": 236, "symmetry": "Ag", "relative_intensity": null, "raman_active": true, "kinetic_energy": "O 87%", "motion": "bends H₂P₂O₇ groups"}, {"frequency_cm-1": 243, "symmetry": "Ag", "relative_intensity": null, "raman_active": true, "kinetic_energy": "O 87%", "motion": "shifts H₂O groups"}, {"frequency_cm-1": 258, "symmetry": "Au", "relative_intensity": 2, "raman_active": false, "kinetic_energy": "Co 50%, O 41%"}, {"frequency_cm-1": 264, "symmetry": "Au", "relative_intensity": 1, "raman_active": false, "kinetic_energy": "O 81%"}, {"frequency_cm-1": 298, "symmetry": "Ag", "relative_intensity": null, "raman_active": true, "kinetic_energy": "O 95%", "motion": "bends H₂P₂O₇ groups"}, {"frequency_cm-1": 312, "symmetry": "Ag", "relative_intensity": null, "raman_active": true, "kinetic_energy": "O 93%", "motion": "bends H₂P₂O₇ groups"}, {"frequency_cm-1": 314, "symmetry": "Au", "relative_intensity": 0, "raman_active": false, "kinetic_energy": "O 80%", "motion": "bends H₂P₂O₇ groups"}, {"frequency_cm-1": 332, "symmetry": "Au", "relative_intensity": 3, "raman_active": false, "kinetic_energy": "O 83%", "motion": "bends H₂P₂O₇ groups"}, {"frequency_cm-1": 348, "symmetry": "Ag", "relative_intensity": null, "raman_active": true, "kinetic_energy": "O 89%"}, {"frequency_cm-1": 366, "symmetry": "Au", "relative_intensity": 2, "raman_active": false, "kinetic_energy": "O 76%", "motion": "stretches Co–O"}, {"frequency_cm-1": 377, "symmetry": "Au", "relative_intensity": 2, "raman_active": false, "kinetic_energy": "O 82%", "motion": "bends H₂P₂O₇ groups"}, {"frequency_cm-1": 380, "symmetry": "Ag", "relative_intensity": null, "raman_active": true, "kinetic_energy": "O 83%", "motion": "bends H₂P₂O₇ groups"}, {"frequency_cm-1": 410, "symmetry": "Ag", "relative_intensity": null, "raman_active": true, "kinetic_energy": "O 92%", "motion": "bends H₂P₂O₇ groups"}, {"frequency_cm-1": 411, "symmetry": "Au", "relative_intensity": 1, "raman_active": false, "kinetic_energy": "O 89%", "motion": "bends H₂P₂O₇ groups"}, {"frequency_cm-1": 453, "symmetry": "Ag", "relative_intensity": null, "raman_active": true, "kinetic_energy": "O 69%, P 27%", "motion": "bends H₂P₂O₇ groups"}, {"frequency_cm-1": 456, "symmetry": "Au", "relative_intensity": 1, "raman_active": false, "kinetic_energy": "O 83%", "motion": "bends H₂P₂O₇ groups"}, {"frequency_cm-1": 468, "symmetry": "Ag", "relative_intensity": null, "raman_active": true, "kinetic_energy": "O 84%", "motion": "bends H₂P₂O₇ groups"}, {"frequency_cm-1": 473, "symmetry": "Au", "relative_intensity": 8, "raman_active": false, "kinetic_energy": "O 70%, P 26%", "motion": "bends H₂P₂O₇ groups"}, {"frequency_cm-1": 506, "symmetry": "Au", "relative_intensity": 3, "raman_active": false, "kinetic_energy": "O 75%, P 23%", "motion": "bends H₂P₂O₇ groups"}, {"frequency_cm-1": 508, "symmetry": "Ag", "relative_intensity": null, "raman_active": true, "kinetic_energy": "O 79%, P 17%", "motion": "bends H₂P₂O₇ groups"}, {"frequency_cm-1": 528, "symmetry": "Au", "relative_intensity": 5, "raman_active": false, "kinetic_energy": "O 73%, P 25%", "motion": "bends H₂P₂O₇ groups"}, {"frequency_cm-1": 534, "symmetry": "Ag", "relative_intensity": null, "raman_active": true, "kinetic_energy": "O 68%, P 29%", "motion": "bends H₂P₂O₇ groups"}, {"frequency_cm-1": 547, "symmetry": "Ag", "relative_intensity": null, "raman_active": true, "kinetic_energy": "O 76%, P 21%", "motion": "bends H₂P₂O₇ groups"}, {"frequency_cm-1": 563, "symmetry": "Au", "relative_intensity": 3, "raman_active": false, "kinetic_energy": "O 71%, P 24%", "motion": "bends H₂P₂O₇ groups"}, {"frequency_cm-1": 580, "symmetry": "Au", "relative_intensity": 0, "raman_active": false, "kinetic_energy": "O 77%, P 21%", "motion": "bends H₂P₂O₇ groups"}, {"frequency_cm-1": 582, "symmetry": "Ag", "relative_intensity": null, "raman_active": true, "kinetic_energy": "O 75%, P 23%", "motion": "bends H₂P₂O₇ groups"}, {"frequency_cm-1": 677, "symmetry": "Ag", "relative_intensity": null, "raman_active": true, "kinetic_energy": "H 94%", "motion": "turns H₂O groups"}, {"frequency_cm-1": 681, "symmetry": "Au", "relative_intensity": 3, "raman_active": false, "kinetic_energy": "H 91%", "motion": "turns H₂O groups"}, {"frequency_cm-1": 716, "symmetry": "Ag", "relative_intensity": null, "raman_active": true, "kinetic_energy": "H 38%, O 34%, P 28%", "motion": "stretches P–O"}, {"frequency_cm-1": 724, "symmetry": "Au", "relative_intensity": 5, "raman_active": false, "kinetic_energy": "O 39%, P 33%, H 27%", "motion": "stretches P–O"}, {"frequency_cm-1": 755, "symmetry": "Au", "relative_intensity": 5, "raman_active": false, "kinetic_energy": "H 72%, O 19%", "motion": "turns H₂O groups"}, {"frequency_cm-1": 769, "symmetry": "Ag", "relative_intensity": null, "raman_active": true, "kinetic_energy": "H 59%, O 28%", "motion": "turns H₂O groups"}, {"frequency_cm-1": 810, "symmetry": "Ag", "relative_intensity": null, "raman_active": true, "kinetic_energy": "H 94%", "motion": "turns H₂O groups"}, {"frequency_cm-1": 824, "symmetry": "Au", "relative_intensity": 0, "raman_active": false, "kinetic_energy": "H 91%", "motion": "turns H₂O groups"}, {"frequency_cm-1": 898, "symmetry": "Ag", "relative_intensity": null, "raman_active": true, "kinetic_energy": "O 71%, P 21%", "motion": "stretches P–O antisymmetrically"}, {"frequency_cm-1": 907, "symmetry": "Au", "relative_intensity": 4, "raman_active": false, "kinetic_energy": "H 78%", "motion": "bends H₂P₂O₇ groups"}, {"frequency_cm-1": 912, "symmetry": "Au", "relative_intensity": 24, "raman_active": false, "kinetic_energy": "O 60%, H 25%, P 16%", "motion": "stretches P–O antisymmetrically"}, {"frequency_cm-1": 926, "symmetry": "Ag", "relative_intensity": null, "raman_active": true, "kinetic_energy": "H 81%, O 16%", "motion": "bends H₂P₂O₇ groups"}, {"frequency_cm-1": 943, "symmetry": "Au", "relative_intensity": 5, "raman_active": false, "kinetic_energy": "H 58%, O 34%", "motion": "bends H₂P₂O₇ groups"}, {"frequency_cm-1": 958, "symmetry": "Ag", "relative_intensity": null, "raman_active": true, "kinetic_energy": "O 84%", "motion": "stretches P–O"}, {"frequency_cm-1": 965, "symmetry": "Ag", "relative_intensity": null, "raman_active": true, "kinetic_energy": "H 84%", "motion": "bends H₂P₂O₇ groups"}, {"frequency_cm-1": 966, "symmetry": "Au", "relative_intensity": 11, "raman_active": false, "kinetic_energy": "O 59%, H 32%", "motion": "stretches P–O"}, {"frequency_cm-1": 981, "symmetry": "Au", "relative_intensity": 3, "raman_active": false, "kinetic_energy": "O 74%, P 24%", "motion": "stretches P–O"}, {"frequency_cm-1": 989, "symmetry": "Ag", "relative_intensity": null, "raman_active": true, "kinetic_energy": "O 62%, P 28%", "motion": "stretches P–O"}, {"frequency_cm-1": 1067, "symmetry": "Ag", "relative_intensity": null, "raman_active": true, "kinetic_energy": "O 67%, P 30%", "motion": "stretches P–O"}, {"frequency_cm-1": 1082, "symmetry": "Au", "relative_intensity": 22, "raman_active": false, "kinetic_energy": "O 64%, P 33%", "motion": "stretches P–O"}, {"frequency_cm-1": 1094, "symmetry": "Au", "relative_intensity": 4, "raman_active": false, "kinetic_energy": "O 67%, P 32%", "motion": "stretches P–O symmetrically"}, {"frequency_cm-1": 1105, "symmetry": "Ag", "relative_intensity": null, "raman_active": true, "kinetic_energy": "O 62%, P 36%", "motion": "stretches P–O"}, {"frequency_cm-1": 1163, "symmetry": "Au", "relative_intensity": 18, "raman_active": false, "kinetic_energy": "O 55%, P 42%", "motion": "stretches P–O antisymmetrically"}, {"frequency_cm-1": 1165, "symmetry": "Ag", "relative_intensity": null, "raman_active": true, "kinetic_energy": "O 55%, P 42%", "motion": "stretches P–O antisymmetrically"}, {"frequency_cm-1": 1183, "symmetry": "Au", "relative_intensity": 22, "raman_active": false, "kinetic_energy": "O 54%, P 43%", "motion": "stretches P–O antisymmetrically"}, {"frequency_cm-1": 1207, "symmetry": "Ag", "relative_intensity": null, "raman_active": true, "kinetic_energy": "O 54%, P 42%", "motion": "stretches P–O antisymmetrically"}, {"frequency_cm-1": 1297, "symmetry": "Ag", "relative_intensity": null, "raman_active": true, "kinetic_energy": "H 92%", "motion": "bends H₂P₂O₇ groups"}, {"frequency_cm-1": 1301, "symmetry": "Au", "relative_intensity": 5, "raman_active": false, "kinetic_energy": "H 93%", "motion": "bends H₂P₂O₇ groups"}, {"frequency_cm-1": 1356, "symmetry": "Au", "relative_intensity": 7, "raman_active": false, "kinetic_energy": "H 90%", "motion": "bends H₂P₂O₇ groups"}, {"frequency_cm-1": 1357, "symmetry": "Ag", "relative_intensity": null, "raman_active": true, "kinetic_energy": "H 91%", "motion": "bends H₂P₂O₇ groups"}, {"frequency_cm-1": 1666, "symmetry": "Au", "relative_intensity": 2, "raman_active": false, "kinetic_energy": "H 94%", "motion": "bends H₂O groups"}, {"frequency_cm-1": 1669, "symmetry": "Ag", "relative_intensity": null, "raman_active": true, "kinetic_energy": "H 94%", "motion": "bends H₂O groups"}, {"frequency_cm-1": 2572, "symmetry": "Ag", "relative_intensity": null, "raman_active": true, "kinetic_energy": "H 92%", "motion": "stretches O–H"}, {"frequency_cm-1": 2620, "symmetry": "Au", "relative_intensity": 100, "raman_active": false, "kinetic_energy": "H 92%", "motion": "stretches O–H"}, {"frequency_cm-1": 2640, "symmetry": "Au", "relative_intensity": 86, "raman_active": false, "kinetic_energy": "H 93%", "motion": "stretches O–H"}, {"frequency_cm-1": 2654, "symmetry": "Ag", "relative_intensity": null, "raman_active": true, "kinetic_energy": "H 92%", "motion": "stretches O–H"}, {"frequency_cm-1": 3405, "symmetry": "Ag", "relative_intensity": null, "raman_active": true, "kinetic_energy": "H 96%", "motion": "stretches O–H symmetrically"}, {"frequency_cm-1": 3405, "symmetry": "Au", "relative_intensity": 25, "raman_active": false, "kinetic_energy": "H 96%", "motion": "stretches O–H symmetrically"}, {"frequency_cm-1": 3444, "symmetry": "Ag", "relative_intensity": null, "raman_active": true, "kinetic_energy": "H 92%", "motion": "stretches O–H antisymmetrically"}, {"frequency_cm-1": 3445, "symmetry": "Au", "relative_intensity": 47, "raman_active": false, "kinetic_energy": "H 92%", "motion": "stretches O–H antisymmetrically"}]}, "structure": {"cell": {"a": 6.935, "b": 7.41, "c": 7.742, "alpha": 81.1, "beta": 70.73, "gamma": 85.08}, "sites": [["Rb", "2i", 0.4013, 0.7753, 0.2074], ["Co", "1a", 0, 0, 0], ["H", "2i", 0.1217, 0.1856, 0.6477], ["H", "2i", 0.1156, 0.3202, 0.7901], ["H", "2i", 0.2363, 0.4622, 0.041], ["H", "2i", 0.4251, 0.2351, 0.4181], ["P", "2i", 0.1561, 0.2321, 0.2587], ["P", "2i", 0.2602, 0.6932, 0.745], ["O", "2i", 0.0562, 0.2104, 0.7753], ["O", "2i", 0.0856, 0.7339, 0.6463], ["O", "2i", 0.1918, 0.113, 0.1098], ["O", "2i", 0.2356, 0.158, 0.4151], ["O", "2i", 0.2357, 0.4996, 0.8431], ["O", "2i", 0.2465, 0.4247, 0.1709], ["O", "2i", 0.2519, 0.8376, 0.8637], ["O", "2i", 0.4526, 0.707, 0.5687]], "relaxed_in": "r²SCAN+U (U = 2.3 eV on Co)", "starting_structure": "a calculated one from the Materials Project"}, "ground_state": {"method": "r²SCAN+U", "program": "dft", "energy_above_hull_meV_per_atom": 0, "magnetic_order": "ferromagnetic", "kind_of_order_is_decided_in_this_method": false}, "notes_on_the_results": {"notes": ["The second strongest line, at 2640 cm⁻¹, is 86% as strong as the strongest, so a small error could make them change places.", "The Born charges, as means over directions and each element's atoms, are 1.26 for Rb, 2.18 for Co, 0.74 for H, 3.32 for P and −1.49 for O. A line's dipole needn't follow from the mean Born charges, since their principal values run from 0.26 to 2.14 for H and from −2.95 to −0.78 for O.", "A proton lies in a short hydrogen bond, which harmonic vibrations describe poorly.", "The remaining notes are on the crystal's structure and ground state.", "The magnetic order is undecided, since the lowest states are too close to rank with confidence."]}, "run_times": {"this_property": ["r²SCAN+U finite-difference Γ-point phonons with their ground state (31 atoms, 36 k-points, spin-polarised): 22 min on 16 vCPUs (AMD EPYC).", "r²SCAN+U single point with Berry-phase polarisation, 94 runs (31 atoms, 36 k-points, spin-polarised): 12 to 38 s each on 16 vCPUs (AMD EPYC), summing to 39 min.", "HSE06 single point (31 atoms, 8 k-points, spin-polarised): 48 s on 16 vCPUs (AMD EPYC).", "HSE06 DFPT permittivity and Born charges with their ground state (31 atoms, 8 k-points, further k-points of its own for the field's response, spin-polarised): 4.3 min on 32 vCPUs (AMD EPYC).", "Together these used 19 vCPU-hours."]}}